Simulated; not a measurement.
{"formula": "BaMnGe2S6", "space_group": "C2/c", "property": "effective masses", "method": {"name": "r²SCAN without spin–orbit coupling or phonons, as the bare bands' conductivity masses, averaged over each edge's carriers at 300 K", "program": "The DFT code and BoltzTraP2 26.3.1", "known_error": "We have no test on magnets, whose masses depend strongly on the functional."}, "notes": ["A carrier's mass is the harmonic mean over directions.", "The distance to the next band is the least at one k-point, among the states within 0.1 eV of the edge.", "The moments are held in their order, which a real crystal may have lost at 300 K. Another order, even of nearly the same energy, can halve or double a heavy mass.", "The remaining notes are on the crystal's structure and ground state.", "r²SCAN can choose the wrong magnetic order, or give one to a crystal that really has none."], "caution": "The crystal's structure or ground state is in some doubt; see the notes after the results.", "structure": {"cell": {"a": 12.647, "b": 11.496, "c": 6.842, "beta": 108.01}, "sites": [["Ba", "4e", 0, 0.1956, 0.25], ["Mn", "4e", 0, 0.608, 0.25], ["Ge", "8f", 0.2174, 0.0929, 0.7749], ["S", "8f", 0.1026, 0.4297, 0.129], ["S", "8f", 0.1311, 0.0285, 0.0011], ["S", "8f", 0.1573, 0.2688, 0.6886]], "relaxed_in": "r²SCAN", "starting_structure": "a calculated one from the Alexandria database"}, "values": {"electron_mass_mₑ": 0.98, "electron_masses_by_direction_mₑ": {"at 10° from c": 0.45, "along b": 1.9, "at 10° from the normal to the bc plane": 3.0}, "electron_density_of_states_mass_mₑ": 1.6, "effective_density_of_conduction_states_at_300_K_per_cm3": 5e+19, "distance_to_the_next_conduction_band_of_its_spin_eV": 0.0, "hole_mass_mₑ": 2.9, "hole_masses_by_direction_mₑ": {"at 18° from a": 1.8, "at 18° from the normal to the ab plane": 3.4, "along b": 5.0}, "hole_density_of_states_mass_mₑ": 2.6, "effective_density_of_valence_states_at_300_K_per_cm3": 1e+20, "distance_to_the_next_valence_band_of_its_spin_eV": 0.04}, "ground_state": {"method": "r²SCAN", "program": "dft", "energy_above_hull_meV_per_atom": 48, "magnetic_order": "antiferromagnetic"}, "notes_on_the_results": {"notes": ["The magnetic cell is twice as large as the crystal's primitive cell. That folds the bands, so the next band can be the same one, brought from another wavevector.", "The remaining notes are on the crystal's structure and ground state.", "Without a U, the gap in r²SCAN of a compound with moments on an open d shell can be several times too narrow."]}, "run_times": {"this_property": ["r²SCAN single point with band energies, 8 runs (40 atoms, 48 k-points, spin-polarised): from 76 s (bands at 24 k-points) to 4.3 min (bands at 160 k-points) on 16 vCPUs (AMD EPYC), summing to 26 min.", "BoltzTraP2, band interpolation and Boltzmann transport (40 atoms, 16 bands, 553 irreducible k-points): 11 s on 4 vCPUs (Intel Xeon).", "Together these used 6.9 vCPU-hours."]}}